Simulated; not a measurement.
{"formula": "K3Cu2HgCl9", "space_group": "C2/m", "property": "relaxed structure and formation energy", "method": {"name": "r²SCAN+rVV10", "program": "dft", "known_error": "On compounds with a large volume per atom in our tests, it missed measured formation enthalpies by 0.06 eV per atom and volumes by 1.7% on average. Its competing phases and elements may have used any of our builds. Put on one zero, their energies agreed within 0.13 meV per atom in nine of ten, but about one magnetic run in fifty ended in another state."}, "notes": ["A learned potential took the relaxation's first steps, and DFT finished it. No distortion of lower symmetry was looked for, except any that an order of spins or orbitals brings, so the crystal may be unstable against one.", "The values with spin–orbit coupling rest on a further run, with no atom moved and the spins started along c. All the others leave it out.", "The hull is built from a list of measured and predicted phases of these elements, in the same method. Most of those were relaxed by a learned potential and then loosely by DFT, which in a few left the potential's cell as it was.", "In our tests the cohesive energies of 22 transition metals missed by 0.4 eV per atom on average, and a compound carries its elements' errors in proportion.", "The states at the Fermi level are averaged over about 0.1 eV.", "A label such as K1 counts that element's sites, in the structure's order.", "The formation energy is relative to bcc K, fcc Cu, solid Hg and Cl₂ molecules.", "Our list of phases has no other structure of this formula, so none was compared.", "r²SCAN binds monovalent Cu in halides too weakly against divalent Cu and the metal, by 0.3 to 0.5 eV for each Cu atom in our tests against measurement. So it makes the real CuCl, CuBr and CuI unstable, and halides with less Cu too stable.", "Without a U, r²SCAN+rVV10 can turn an insulating oxide or halide with moments into a metal.", "r²SCAN+rVV10 can give a metal moments that are too large, or that the real one lacks, and can choose the wrong order."], "values": {"formation_energy_eV_per_atom": -1.391, "energy_above_hull_meV_per_atom": 45, "cohesive_energy_eV_per_atom": 2.96, "band_gap_eV": 0.0, "states_at_fermi_level_per_eV_per_atom": 0.16, "unenhanced_sommerfeld_coefficient_mJ_per_K2_per_mol_of_atoms": 0.37, "density_g_per_cm3": 3.55, "volume_Å3_per_atom": 23.83, "magnetic_order": "antiferromagnetic", "kind_of_order_is_decided_in_this_method": true, "net_moment_μB_per_formula_unit": 0.0, "formation_energy_with_spin_orbit_eV_per_atom": -1.391, "band_gap_with_spin_orbit_eV": 0.0, "states_at_fermi_level_with_spin_orbit_per_eV_per_atom": 0.16, "dimensions_of_bonding": 3, "is_polar": false, "nearest_neighbours_Å": {"Cu–Cl": 2.34, "Hg–Cl": 2.58, "K–Cl": 3.39}, "neighbours": {"K1": "12 Cl at 3.39 to 3.54 Å [KCl₁₂ cuboctahedron]", "K2": "12 Cl at 3.43 to 3.65 Å [KCl₁₂ cuboctahedron]", "Cu": "6 Cl at 2.34 to 2.42 Å [CuCl₆ octahedron]", "Hg": "6 Cl (4 at 2.58 and 2 at 2.63 Å) [HgCl₆ octahedron]", "Cl1 and Cl2": "2 Cu at 2.37 to 2.41 Å (180° apart) and 4 K at 3.43 to 3.49 Å", "Cl3 and Cl4": "1 Cu at 2.34 to 2.42 Å, 1 Hg at 2.58 to 2.63 Å (Cu–Cl–Hg 176 to 177°) and 4 K at 3.39 to 3.65 Å"}, "lowest_mixture_of_other_formulas": [{"formula": "KCuCl3", "space_group": "P2_1/c", "share_of_atoms": 0.667, "formation_energy_eV_per_atom": -1.425, "structure_is_from": "the Materials Project"}, {"formula": "KHgCl3", "space_group": "Pnma", "share_of_atoms": 0.333, "formation_energy_eV_per_atom": -1.458, "structure_is_by_analogy": true}], "energy_above_that_mixture_meV_per_atom": 45}, "structure": {"cell": {"a": 11.969, "b": 6.972, "c": 8.568, "beta": 90.41}, "sites": [["K", "2a", 0, 0, 0], ["K", "4i", 0.331, 0, 0.326], ["Cu", "4i", 0.3349, 0, 0.846], ["Hg", "2c", 0, 0, 0.5], ["Cl", "2b", 0, 0.5, 0], ["Cl", "4e", 0.25, 0.25, 0], ["Cl", "4i", 0.1816, 0, 0.6756], ["Cl", "8j", 0.0801, 0.2583, 0.3168]], "relaxed_in": "r²SCAN+rVV10", "before_relaxation": {"source": "a calculated one from the Alexandria database", "space_group": "P-3m1", "cell": {"a": 7.056, "c": 8.728}, "sites": [["K", "1a", 0, 0, 0], ["K", "2d", "1/3", "2/3", 0.3231], ["Cu", "2d", "1/3", "2/3", 0.8461], ["Hg", "1b", 0, 0, 0.5], ["Cl", "3e", 0.5, 0, 0], ["Cl", "6i", 0.1735, 0.8265, 0.6818]]}}, "notes_on_the_results": {"notes": ["The crystal's relaxation began in space group P-3m1 with 15 atoms in the primitive cell, and didn't keep that symmetry.", "Through its 6 Cl, Cu shares corners with 3 Cu (Cu–Cl–Cu 180°) and 3 Hg. Through its 6 Cl, Hg shares corners with 6 Cu. That count leaves out K.", "Its Fermi level lies about 0.6 eV below a gap of about 0.7 eV, with 4 holes between them for every 30 atoms."]}, "run_times": {"relaxation_and_ground_state": ["The learned potential PET-MAD, first guess at the structure, which DFT may not use (15 atoms): 10 s on 4 vCPUs (Intel Xeon).", "r²SCAN+rVV10 single point, 2 runs (15 atoms): 9 s (100 k-points, light settings) and 17 s (36 k-points, spin-polarised) on 4 vCPUs (Intel Xeon).", "r²SCAN+rVV10 single point, 14 runs (spin-polarised): from 11 s (15 atoms, 144 k-points, light settings) to 74 s (30 atoms, 144 k-points) on 16 vCPUs (Intel Xeon), summing to 7.7 min.", "r²SCAN+rVV10 relaxation, 3 runs (spin-polarised): from 29 s (15 atoms, 135 k-points, 4 steps) to 75 s (30 atoms, 60 k-points, 7 steps) on 16 vCPUs (Intel Xeon), summing to 2.3 min.", "r²SCAN+rVV10 single point with band energies (30 atoms, 144 k-points, bands at 117 k-points, spin-polarised): 3.2 min on 16 vCPUs (Intel Xeon).", "r²SCAN+rVV10 single point with density of states (30 atoms, 32 k-points, 256-point k-mesh for the density of states, spin-polarised): 2.4 min on 16 vCPUs (Intel Xeon).", "r²SCAN+rVV10+SOC single point with density of states (30 atoms, 32 k-points, 256-point k-mesh for the density of states): 6.1 min on 16 vCPUs (Intel Xeon).", "Together these used 5.8 vCPU-hours."]}}